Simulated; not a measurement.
{"series": "Core levels after adsorption of AlHMe2 on hydroxylated crystalline oxides", "what_changes": "the oxide", "about": "These values are gathered from the members' own records, and the series may have further members that aren't given here. A pair of members is compared in the methods that have both. The methods disagree on it if two put it in opposite orders, each by more than any stated margin, and it's otherwise too close to tell if one is within that margin. Signs are counted likewise. A percentage is null where the mean size is within the margin. Agreement between methods doesn't show that they're right.", "quantities": [{"quantity": "Al 2p3/2 binding energy from the clean face's vacuum level, in eV", "methods_and_checks": ["Plane-wave PAW DFT in VASP 6.6.1, as the difference of total energies with and without a core hole, corrected on a surface for the hole's periodic images. Each functional takes the same structure, which r²SCAN+rVV10 in our DFT code relaxed, mostly from a learned potential's proposal. Each element's binding energies are tied to one measured line, so the functionals' agreement on their size shows little, and it's their changes between members that test them. The runs have a frozen core, and on our test molecules r²SCAN's 2p shifts of Al, Si, P and S were on average 6 to 7% larger than all-electron PySCF's, by up to 0.6 eV, and some metals' were off by as large a share or more. A small shift whose initial- and final-state parts nearly cancel can be off by a larger one. A member with unlike atoms of an element gives the sort that its note names. Unless the quantity names an element, that atom can be of another element from one member to the next, as the one that binds comes first. Outside metals each face has its own zero, its vacuum level, so a change of binding energy between faces includes that of their potentials, and spectra wouldn't show it as it stands. Members can differ in their site and coverage, and their own records have the known errors."], "members": [{"member": "hydroxylated α-Al₂O₃(0001), with 15.3 bridging OH per nm²", "note": "2p3/2 of Al in AlHMe2, bonded to H and 2 C, and to O of the surface; its sort is unchecked against measurements", "r²SCAN": 77.09, "HSE06": 77.0, "PBEsol": 77.01}, {"member": "α-cristobalite SiO₂(101) with 4.9 single silanols per nm²", "note": "2p3/2 of Al in AlHMe2, bonded to H and 2 C, and to O of the surface; its sort is unchecked against measurements", "r²SCAN": 78.68, "HSE06": 78.63, "PBEsol": 78.6}, {"member": "hydroxylated monoclinic HfO₂(-111), with 2.3 terminal OH and 2.3 bridging OH per nm²", "note": "2p3/2 of Al in AlHMe2, bonded to H and 2 C, and to 2 O of the surface; its sort is unchecked against measurements", "r²SCAN": 78.15, "HSE06": 78.13, "PBEsol": 78.0}], "agreement": {"margin": 0.1, "all methods": {"on_each_member's_sign": {"agree": 3, "disagree": 0}, "on_each_pair's_order": {"agree": 3, "disagree": 0}}, "HSE06 against r²SCAN": {"on_each_member's_sign": {"agree": 3, "disagree": 0}, "on_each_pair's_order": {"agree": 3, "disagree": 0}, "mean_difference": -0.0533, "mean_absolute_difference_as_percent_of_the_mean_size": 0.1, "mean_absolute_difference_in_changes_between_members_as_percent_of_their_mean_size": 4.4}, "PBEsol against r²SCAN": {"on_each_member's_sign": {"agree": 3, "disagree": 0}, "on_each_pair's_order": {"agree": 3, "disagree": 0}, "mean_difference": -0.103, "mean_absolute_difference_as_percent_of_the_mean_size": 0.1, "mean_absolute_difference_in_changes_between_members_as_percent_of_their_mean_size": 4.4}}}, {"quantity": "shift from free AlHMe2's Al bonded to H and 2 C, in eV", "methods_and_checks": ["Plane-wave PAW DFT in VASP 6.6.1, as the difference of total energies with and without a core hole, corrected on a surface for the hole's periodic images. Each functional takes the same structure, which r²SCAN+rVV10 in our DFT code relaxed, mostly from a learned potential's proposal. Each element's binding energies are tied to one measured line, so the functionals' agreement on their size shows little, and it's their changes between members that test them. The runs have a frozen core, and on our test molecules r²SCAN's 2p shifts of Al, Si, P and S were on average 6 to 7% larger than all-electron PySCF's, by up to 0.6 eV, and some metals' were off by as large a share or more. A small shift whose initial- and final-state parts nearly cancel can be off by a larger one. A member with unlike atoms of an element gives the sort that its note names. Unless the quantity names an element, that atom can be of another element from one member to the next, as the one that binds comes first. Outside metals each face has its own zero, its vacuum level, so a change of binding energy between faces includes that of their potentials, and spectra wouldn't show it as it stands. Members can differ in their site and coverage, and their own records have the known errors."], "members": [{"member": "hydroxylated α-Al₂O₃(0001), with 15.3 bridging OH per nm²", "note": "2p3/2 of Al in AlHMe2, bonded to H and 2 C, and to O of the surface; counted from free AlHMe2's Al bonded to H and 2 C; its sort is unchecked against measurements", "r²SCAN": -2.72, "HSE06": -2.75, "PBEsol": -2.77}, {"member": "α-cristobalite SiO₂(101) with 4.9 single silanols per nm²", "note": "2p3/2 of Al in AlHMe2, bonded to H and 2 C, and to O of the surface; counted from free AlHMe2's Al bonded to H and 2 C; its sort is unchecked against measurements", "r²SCAN": -1.12, "HSE06": -1.13, "PBEsol": -1.18}, {"member": "hydroxylated monoclinic HfO₂(-111), with 2.3 terminal OH and 2.3 bridging OH per nm²", "note": "2p3/2 of Al in AlHMe2, bonded to H and 2 C, and to 2 O of the surface; counted from free AlHMe2's Al bonded to H and 2 C; its sort is unchecked against measurements", "r²SCAN": -1.65, "HSE06": -1.63, "PBEsol": -1.78}], "agreement": {"margin": 0.1, "all methods": {"on_each_member's_sign": {"agree": 3, "disagree": 0}, "on_each_pair's_order": {"agree": 3, "disagree": 0}}, "HSE06 against r²SCAN": {"on_each_member's_sign": {"agree": 3, "disagree": 0}, "on_each_pair's_order": {"agree": 3, "disagree": 0}, "mean_difference": -0.00667, "mean_absolute_difference_as_percent_of_the_mean_size": 1.1, "mean_absolute_difference_in_changes_between_members_as_percent_of_their_mean_size": 3.1}, "PBEsol against r²SCAN": {"on_each_member's_sign": {"agree": 3, "disagree": 0}, "on_each_pair's_order": {"agree": 3, "disagree": 0}, "mean_difference": -0.08, "mean_absolute_difference_as_percent_of_the_mean_size": 4.4, "mean_absolute_difference_in_changes_between_members_as_percent_of_their_mean_size": 5.0}}}, {"quantity": "C 1s binding energy from the clean face's vacuum level, in eV", "methods_and_checks": ["Plane-wave PAW DFT in VASP 6.6.1, as the difference of total energies with and without a core hole, corrected on a surface for the hole's periodic images. Each functional takes the same structure, which r²SCAN+rVV10 in our DFT code relaxed, mostly from a learned potential's proposal. Each element's binding energies are tied to one measured line, so the functionals' agreement on their size shows little, and it's their changes between members that test them. The runs have a frozen core, and on our test molecules r²SCAN's 2p shifts of Al, Si, P and S were on average 6 to 7% larger than all-electron PySCF's, by up to 0.6 eV, and some metals' were off by as large a share or more. A small shift whose initial- and final-state parts nearly cancel can be off by a larger one. A member with unlike atoms of an element gives the sort that its note names. Unless the quantity names an element, that atom can be of another element from one member to the next, as the one that binds comes first. Outside metals each face has its own zero, its vacuum level, so a change of binding energy between faces includes that of their potentials, and spectra wouldn't show it as it stands. Members can differ in their site and coverage, and their own records have the known errors."], "members": [{"member": "hydroxylated α-Al₂O₃(0001), with 15.3 bridging OH per nm²", "note": "1s of C in AlHMe2, bonded to 3 H and Al; its sort is unchecked against measurements", "r²SCAN": 287.61, "HSE06": 287.62, "PBEsol": 287.71}, {"member": "α-cristobalite SiO₂(101) with 4.9 single silanols per nm²", "note": "1s of C in AlHMe2, bonded to 3 H and Al; its sort is unchecked against measurements", "r²SCAN": 288.63, "HSE06": 288.65, "PBEsol": 288.7}, {"member": "hydroxylated monoclinic HfO₂(-111), with 2.3 terminal OH and 2.3 bridging OH per nm²", "note": "1s of C in AlHMe2, bonded to 3 H and Al, and to Hf of the surface; its sort is unchecked against measurements", "r²SCAN": 288.24, "HSE06": 288.29, "PBEsol": 288.32}], "agreement": {"margin": 0.1, "all methods": {"on_each_member's_sign": {"agree": 3, "disagree": 0}, "on_each_pair's_order": {"agree": 3, "disagree": 0}}, "HSE06 against r²SCAN": {"on_each_member's_sign": {"agree": 3, "disagree": 0}, "on_each_pair's_order": {"agree": 3, "disagree": 0}, "mean_difference": 0.0267, "mean_absolute_difference_as_percent_of_the_mean_size": 0.0, "mean_absolute_difference_in_changes_between_members_as_percent_of_their_mean_size": 3.9}, "PBEsol against r²SCAN": {"on_each_member's_sign": {"agree": 3, "disagree": 0}, "on_each_pair's_order": {"agree": 3, "disagree": 0}, "mean_difference": 0.0833, "mean_absolute_difference_as_percent_of_the_mean_size": 0.0, "mean_absolute_difference_in_changes_between_members_as_percent_of_their_mean_size": 2.9}}}, {"quantity": "shift from free AlHMe2's C bonded to 3 H and Al, in eV", "methods_and_checks": ["Plane-wave PAW DFT in VASP 6.6.1, as the difference of total energies with and without a core hole, corrected on a surface for the hole's periodic images. Each functional takes the same structure, which r²SCAN+rVV10 in our DFT code relaxed, mostly from a learned potential's proposal. Each element's binding energies are tied to one measured line, so the functionals' agreement on their size shows little, and it's their changes between members that test them. The runs have a frozen core, and on our test molecules r²SCAN's 2p shifts of Al, Si, P and S were on average 6 to 7% larger than all-electron PySCF's, by up to 0.6 eV, and some metals' were off by as large a share or more. A small shift whose initial- and final-state parts nearly cancel can be off by a larger one. A member with unlike atoms of an element gives the sort that its note names. Unless the quantity names an element, that atom can be of another element from one member to the next, as the one that binds comes first. Outside metals each face has its own zero, its vacuum level, so a change of binding energy between faces includes that of their potentials, and spectra wouldn't show it as it stands. Members can differ in their site and coverage, and their own records have the known errors."], "members": [{"member": "hydroxylated α-Al₂O₃(0001), with 15.3 bridging OH per nm²", "note": "1s of C in AlHMe2, bonded to 3 H and Al; counted from free AlHMe2's C bonded to 3 H and Al; its sort is unchecked against measurements", "r²SCAN": -2.04, "HSE06": -2.06, "PBEsol": -2.04}, {"member": "α-cristobalite SiO₂(101) with 4.9 single silanols per nm²", "note": "1s of C in AlHMe2, bonded to 3 H and Al; counted from free AlHMe2's C bonded to 3 H and Al; its sort is unchecked against measurements", "r²SCAN": -1.02, "HSE06": -1.02, "PBEsol": -1.04}, {"member": "hydroxylated monoclinic HfO₂(-111), with 2.3 terminal OH and 2.3 bridging OH per nm²", "note": "1s of C in AlHMe2, bonded to 3 H and Al, and to Hf of the surface; counted from free AlHMe2's C bonded to 3 H and Al; its sort is unchecked against measurements", "r²SCAN": -1.41, "HSE06": -1.38, "PBEsol": -1.43}], "agreement": {"margin": 0.1, "all methods": {"on_each_member's_sign": {"agree": 3, "disagree": 0}, "on_each_pair's_order": {"agree": 3, "disagree": 0}}, "HSE06 against r²SCAN": {"on_each_member's_sign": {"agree": 3, "disagree": 0}, "on_each_pair's_order": {"agree": 3, "disagree": 0}, "mean_difference": 0.00333, "mean_absolute_difference_as_percent_of_the_mean_size": 1.1, "mean_absolute_difference_in_changes_between_members_as_percent_of_their_mean_size": 4.9}, "PBEsol against r²SCAN": {"on_each_member's_sign": {"agree": 3, "disagree": 0}, "on_each_pair's_order": {"agree": 3, "disagree": 0}, "mean_difference": -0.0133, "mean_absolute_difference_as_percent_of_the_mean_size": 0.9, "mean_absolute_difference_in_changes_between_members_as_percent_of_their_mean_size": 2.0}}}, {"quantity": "shift from the substrate's own line, of a surface atom that the species has changed, in eV", "methods_and_checks": ["Plane-wave PAW DFT in VASP 6.6.1, as the difference of total energies with and without a core hole, corrected on a surface for the hole's periodic images. Each functional takes the same structure, which r²SCAN+rVV10 in our DFT code relaxed, mostly from a learned potential's proposal. Each element's binding energies are tied to one measured line, so the functionals' agreement on their size shows little, and it's their changes between members that test them. The runs have a frozen core, and on our test molecules r²SCAN's 2p shifts of Al, Si, P and S were on average 6 to 7% larger than all-electron PySCF's, by up to 0.6 eV, and some metals' were off by as large a share or more. A small shift whose initial- and final-state parts nearly cancel can be off by a larger one. A member with unlike atoms of an element gives the sort that its note names. Unless the quantity names an element, that atom can be of another element from one member to the next, as the one that binds comes first. Outside metals each face has its own zero, its vacuum level, so a change of binding energy between faces includes that of their potentials, and spectra wouldn't show it as it stands. Members can differ in their site and coverage, and their own records have the known errors."], "members": [{"member": "hydroxylated α-Al₂O₃(0001), with 15.3 bridging OH per nm²", "note": "1s of surface O bonded to H and 2 Al, and to Al of the species; its sort is unchecked against measurements", "r²SCAN": 2.26, "HSE06": 2.26, "PBEsol": 2.09}, {"member": "α-cristobalite SiO₂(101) with 4.9 single silanols per nm²", "note": "1s of surface O bonded to H and Si, and to Al of the species; its sort is unchecked against measurements", "r²SCAN": 1.94, "HSE06": 1.93, "PBEsol": 1.85}, {"member": "hydroxylated monoclinic HfO₂(-111), with 2.3 terminal OH and 2.3 bridging OH per nm²", "note": "4f7/2 of surface Hf bonded to 6 O and H, and to C of the species; its sort is unchecked against measurements", "r²SCAN": 0.1, "HSE06": 0.11, "PBEsol": 0.08}], "agreement": {"margin": 0.1, "all methods": {"on_each_member's_sign": {"agree": 2, "disagree": 0, "too_close_to_tell": 1}, "on_each_pair's_order": {"agree": 3, "disagree": 0}}, "HSE06 against r²SCAN": {"on_each_member's_sign": {"agree": 2, "disagree": 0, "too_close_to_tell": 1}, "on_each_pair's_order": {"agree": 3, "disagree": 0}, "mean_difference": 0.0, "mean_absolute_difference_as_percent_of_the_mean_size": 0.5, "mean_absolute_difference_in_changes_between_members_as_percent_of_their_mean_size": 0.9}, "PBEsol against r²SCAN": {"on_each_member's_sign": {"agree": 2, "disagree": 0, "too_close_to_tell": 1}, "on_each_pair's_order": {"agree": 3, "disagree": 0}, "mean_difference": -0.0933, "mean_absolute_difference_as_percent_of_the_mean_size": 6.5, "mean_absolute_difference_in_changes_between_members_as_percent_of_their_mean_size": 6.9}}}]}